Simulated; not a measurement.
{"fragment": "SiO", "formula": "SiO", "face": "CoSi(100)", "about": "Part of a survey of atoms and small clusters of C, B, Si and P, some with N or O, which a precursor or co-reactant might leave in the thermal atomic layer deposition of CoSi on itself. The slab was cut from the crystal at rev-vdW-DF2's lattice (a = 4.419 Å), and is 7.5 Å thick, with its lowest 50% of atoms held and Co and Si outermost. In rev-vdW-DF2 it had the lowest surface energy, by only 1 to 3%, of 29 endings of 6 low-index faces that aren't polar, each in its smallest cell, at chemical potentials midway between those of the film's equilibria with its two neighbouring solids. In rev-vdW-DF2's tests of this slab with Cl, CO and an adatom, a finer k-mesh than the energies' moved an energy of adsorption by up to 0.008 eV (0.5%), a wider cell (where the site was the same) by 0.005 eV (0.3%), and more held layers by 0.01 eV (0.7%), where the percentages are of those energies' mean size. The clean slab has no moment in rev-vdW-DF2, but r²SCAN+rVV10 has a magnetic state that is 20 meV an atom lower, which isn't used.", "method": "Plane-wave PAW DFT. rev-vdW-DF2 made the structures and vibrations, from starts that learned potentials proposed, and r²SCAN+rVV10, optB88-vdW and RPBE are single points on those structures. optB88-vdW is close kin to rev-vdW-DF2, so their agreement shows little, and RPBE has no dispersion, so it binds large fragments too weakly. A star marks what is adsorbed. Each fragment is alone in its cell on a clean face, where a film that grows is crowded and rough. Energies are electronic, with no zero-point energy unless they say so. The slab is Co48Si48, with its lowest 48 atoms held, in a cell of 1.17 nm² by 22.5 Å, with a dipole correction. Its k-mesh is 2×2 shifted for structures and 3×3 for energies, which are extrapolated from a Gaussian smearing of 0.2 eV. Each energy had a search for lower electronic states. rev-vdW-DF2's also tested for a magnet, and the other methods have spin only where it found one. Free molecules and solids were relaxed in rev-vdW-DF2 too, in cells and meshes of their own, and each method has one cutoff for them and the slab. Atoms count as bonded within 1.22 times the sum of their covalent radii plus 0.1 Å, and hollows of different stacking aren't told apart. Wavenumbers are with the slab held still, so by the reduced mass the stretch of a bond to one of its atoms is too low, by up to about half where that atom is much the lighter.", "search": "The learned potential PET-MAD relaxed 40 starts, which were made by docking it at random sites. It then tried 16 changes to the lowest. Another learned potential relaxed 48 more starts. DFT relaxed 4 of the proposed structures.", "known_errors": ["Against 9 binding energies of H, O and small molecules on Ru, Rh and Ir, derived from measurements, the mean absolute error was 0.33 eV (29% of the mean size) in rev-vdW-DF2, 0.49 (43%) in r²SCAN+rVV10, 0.33 (29%) in optB88-vdW and 0.29 (25%) in RPBE. In rev-vdW-DF2, all of them were too strong. RPBE's error is mostly that of NH₃ and two alkanes, which it binds too weakly or not at all. In rev-vdW-DF2, 7 differences between them of over 0.2 eV (0.61 on average) were 25% off, and 100% had the right sign. So rev-vdW-DF2 missed our pass mark (0.2 eV and 25%, with differences under 50% off and 85% right in sign). Trends between faces are barely tested. No measured case had a halogen, a precursor or a large ligand, or was on Mo or a compound.", "No measured case had B, Si, P, a bare cluster or a C–C scission, and the error in an energy of formation grows with each atom.", "A random 75 early fragments were searched again, about three times as hard and from another seed. In rev-vdW-DF2 that found a state over 0.1 eV lower (3% of a mean formation energy) in 6 of them, by at most 0.8 eV. The larger ones among them had had about 50 to 65 starts on PET-MAD, where later ones have 112."], "adsorption_energy_eV": {"reaction": "SiO(g) → SiO*", "rev-vdW-DF2": -2.54, "r²SCAN+rVV10": -3.04, "optB88-vdW": -2.41, "RPBE": -1.96, "range": "1.08 eV, 43% of their mean size (0.63 eV without RPBE)", "signs": "agree"}, "formation_energy_eV": {"reaction": "H2O(g) + SiH4(g) → SiO* + 3 H2(g)", "rev-vdW-DF2": -1.24, "r²SCAN+rVV10": -1.29, "optB88-vdW": -1.18, "RPBE": -0.6, "range": "0.69 eV, 64% of their mean size (0.11 eV without RPBE)", "signs": "agree"}, "desorption": {"about": "Whole, by detailed balance with an ideal gas, assuming that every collision sticks with no barrier, on 15 sites a nm². It may react sooner. The adsorbate's atoms vibrate harmonically on a rigid slab, with imaginary modes and those under 50 cm⁻¹ raised to that, which understates the entropy of what is loosely bound.", "°C": [200, 300, 400], "rev-vdW-DF2_zero_point_change_on_adsorbing_eV": 0.05, "free_energy_of_adsorption_at_10_Pa_eV": {"rev-vdW-DF2": [-1.31, -1.06, -0.81], "r²SCAN+rVV10": [-1.8, -1.55, -1.31], "optB88-vdW": [-1.17, -0.92, -0.68], "RPBE": [-0.72, -0.47, -0.23]}, "log10_rate_constant_per_s": {"rev-vdW-DF2": [-9.8, -5.3, -2.1], "r²SCAN+rVV10": [-15.1, -9.6, -5.8], "optB88-vdW": [-8.4, -4.1, -1.1], "RPBE": [-3.6, -0.1, 2.3], "range": [11.5, 9.5, 8.1], "range_without_RPBE": [6.7, 5.5, 4.7]}}, "in_rev-vdW-DF2": {"bonded": "O to 1 Si; Si to 2 Co and 3 Si", "bonds_to_the_slab_Å": {"O1–Si(s)": [1.75], "Si2–Co(s)": [2.21, 2.34], "Si2–Si(s)": [2.62, 2.73, 2.73]}, "own_bonds_Å": {"O1–Si2": 1.68}, "bader_charge_e": -0.54, "bader_charges_e": {"O1": -1.58, "Si2": 1.05}, "work_function_eV": {"clean": 4.79, "with_it": 4.93}, "d_band_centre_of_the_bonded_atoms_when_clean_eV": -1.2, "largest_move_of_a_slab_atom_Å": 0.17, "wavenumbers_cm-1": "135 186 204 255 478 738", "poses_and_their_eV_above_it_on_the_structures_mesh": [["O to 1 Si; Si to 2 Co and 3 Si", 0.0], ["O to 1 Si; Si to 2 Co and 3 Si", 0.22], ["O to 1 Co and 1 Si; Si to 2 Co and 1 Si", 0.22], ["O to 1 Co and 1 Si; Si to 2 Co and 2 Si", 0.39]], "structure_Å": "O1 0.00 0.00 1.67; Si2 -1.41 -0.81 1.27; Si(s) 0.85 0.24 0.16; Co(s) -0.77 -1.36 -0.92; Si(s) -1.82 0.97 -0.76; Si(s) -2.30 -2.92 -0.01; Co(s) -3.21 -0.69 -0.01"}, "run_times": ["a search for a fragment's poses with the learned potential PET-MAD (98 atoms): 202 s on 16 vCPUs (AMD EPYC).", "relaxations with a learned potential, and not DFT (98 atoms): 5 s on one shared H100.", "rev-vdW-DF2 relaxation of a slab, 5 runs (96 to 98 atoms): 26 to 150 s each on 16 vCPUs (AMD EPYC, Intel Xeon).", "rev-vdW-DF2 single point on a slab, with a search for lower electronic states, 3 runs (96 to 98 atoms): 20 to 1,581 s each on 16 vCPUs (AMD EPYC, Intel Xeon).", "r²SCAN+rVV10 single point on a slab, with a search for lower electronic states, 2 runs (96 to 98 atoms): 140 to 475 s each on 16 vCPUs (AMD EPYC, Intel Xeon).", "optB88-vdW single point on a slab, with a search for lower electronic states, 2 runs (96 to 98 atoms): 38 to 44 s each on 16 vCPUs (AMD EPYC).", "RPBE single point on a slab, with a search for lower electronic states, 2 runs (96 to 98 atoms): 33 to 37 s each on 16 vCPUs (AMD EPYC).", "rev-vdW-DF2 force constants of an adsorbate by finite differences in the DFT code (98 atoms): 237 s on 16 vCPUs (AMD EPYC)."]}